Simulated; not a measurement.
{"formula": "BaZrS3", "space_group": "Pnma", "property": "surface energy and band edges", "of": {"face": "(0 0 1)", "termination": "2 S, with S at 1.03 Å beneath it as cut"}, "method": {"name": "r²SCAN+rVV10 on a slab, with HSE06 for the band edges that are marked so", "program": "dft", "known_error": "In our tests on ten faces, ionisation energies were on average 0.4 eV off in HSE06 and 0.8 in r²SCAN, and up to 1.1 and 1.7 too low (MgO), and seven faces' affinities 0.3 and 0.4 eV off on average, and up to 0.9 and 1.2; the surface energy is untested."}, "notes": ["The band edges are the crystal's own, and leave out the face's states in the gap.", "The cut breaks 8.5 Ba–S (3.15 to 3.39 Å) and 5.6 Zr–S (2.54 Å) bonds per nm², besides 2.8 Ba–S (3.90 Å) contacts, for the two new faces together.", "The slab is bare and stoichiometric. A learned potential (PET-OMat) chose its cut and starting positions, from which r²SCAN+rVV10 relaxed it, with its middle held. A reconstruction may have been missed.", "The remaining notes are on the crystal's structure and ground state.", "The gap in r²SCAN+rVV10 is typically 20 to 30% too narrow, by our tests."], "structure": {"cell": {"a": 7.098, "b": 9.993, "c": 7.011}, "sites": [["Ba", "4c", 0.0467, 0.25, 0.4902], ["Zr", "4a", 0, 0, 0], ["S", "4c", 0.4951, 0.25, 0.5633], ["S", "8d", 0.2105, 0.533, 0.7105]], "relaxed_in": "r²SCAN+rVV10", "starting_structure": "a calculated one from the Materials Project", "slab": {"atoms": 60, "thickness_A": 21.0, "surface_cell": {"a": 7.1, "b": 9.99, "gamma": 90.0}}}, "values": {"surface_energy_J_per_m2": 0.77, "ionisation_energy_eV": 6.28, "electron_affinity_eV": 4.95, "ionisation_energy_hse06_eV": 6.59, "electron_affinity_hse06_eV": 4.79, "gap_at_face_eV": 1.01, "filled_surface_states_above_valence_top_eV": 0.32, "tensile_surface_stress_averaged_over_directions_N_per_m": 0.6, "outer_atoms_move_out_from_slab_middle_A": {"S": -0.11}}, "ground_state": {"method": "r²SCAN+rVV10", "program": "dft", "energy_above_hull_meV_per_atom": 0, "magnetic_order": "none"}, "run_times": {"this_property": ["The learned potential PET-OMat, first guess at the structure, which DFT may not use (20 atoms): 12 s on 4 vCPUs (AMD EPYC).", "The learned potential PET-OMat, screening and relaxations of candidate slabs, 3 runs (at most 128 atoms): from 69 s (1 face) to 8.1 min (12 faces) on 16 vCPUs (AMD EPYC), summing to 11 min.", "r²SCAN+rVV10 relaxation in a fixed cell (40 atoms, 6 k-points, cell with vacuum, 6 steps): 1.7 min on 4 vCPUs (AMD EPYC).", "r²SCAN+rVV10 relaxation in a fixed cell, 5 runs (cell with vacuum): from 36 s (40 atoms, 9 k-points, 7 steps) to 1.9 min (60 atoms, 16 k-points, 8 steps) on 16 vCPUs (AMD EPYC), summing to 5.0 min.", "r²SCAN+rVV10 single point, 7 runs: from 14 s (20 atoms, 36 k-points) to 1.9 min (40 atoms, 9 k-points, cell with vacuum) on 4 vCPUs, summing to 4.3 min.", "r²SCAN+rVV10 single point, 7 runs (cell with vacuum): from 16 s (40 atoms, 9 k-points) to 70 s (60 atoms, 16 k-points) on 16 vCPUs (AMD EPYC), summing to 4.0 min.", "r²SCAN+rVV10 single point with band energies, 3 runs (60 atoms, cell with vacuum): from 68 s to 94 s (both of those: 9 k-points, bands at 14 k-points) on 16 vCPUs (AMD EPYC), summing to 4.2 min.", "r²SCAN+rVV10 single point with band energies, 2 runs (20 atoms, bands at 1 k-point): 16 s (3×3×3 k-mesh) and 21 s (32 k-points) on 4 vCPUs (AMD EPYC).", "HSE06 single point with band energies (20 atoms, 32 k-points, bands at 4 k-points): 31 s on 32 vCPUs (AMD EPYC).", "HSE06 single point, 3 runs (40 atoms, cell with vacuum): from 9.8 min (4 k-points) to 22 min (9 k-points) on 16 vCPUs (AMD EPYC), summing to 41 min.", "Together these used 18 vCPU-hours.", "These runs were for 3 cuts of its faces together."]}}